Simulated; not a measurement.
{"formula": "K2TiO3", "space_group": "Cmcm", "property": "core-level binding energy in X-ray photoemission", "of": {"line": "O 1s"}, "method": {"name": "HSE06 without the valence electrons' spin–orbit coupling, with a core electron taken out of one atom in a supercell of 48 atoms, and the valence electrons relaxed (ΔSCF)", "program": "dft", "known_error": "In our tests without moments, this calculation in HSE06 missed 25 measured lines of B to Ti by 0.45 eV on average, mostly on the low side."}, "notes": ["The hole leaves the supercell charged. The DFT code adds 0.71 eV for its periodic images, with the electrons' permittivity of 2.8 to 3.5 that it gives in r²SCAN.", "Counted from the valence band's top, an energy tells as much of that top as of the atom's charge, and a spectrum that is counted from the Fermi level would lie higher.", "The sites of O are numbered as the structure lists them, and a value without a site is the mean over its atoms.", "The energies are the calculation's own, with no measured line to set their scale. In the supercell, the DFT code's search for a lower state of the electrons was off. Satellites, vibrations and surfaces are left out.", "The remaining notes are on the crystal's structure and ground state.", "In a wide-gap oxide of Ti, V, Nb, Ta, Mo or W, the gap in r²SCAN is typically 0 to 15% below the measured edge of absorption, by our tests."], "structure": {"cell": {"a": 10.029, "b": 6.955, "c": 5.446}, "sites": [["K", "8g", 0.1624, 0.1482, 0.25], ["Ti", "4c", 0, 0.5852, 0.25], ["O", "4c", 0, 0.8379, 0.25], ["O", "8e", 0.3737, 0, 0]], "relaxed_in": "r²SCAN", "starting_structure": "a calculated one from the Materials Project"}, "values": {"binding_energy_from_the_valence_band_top_eV": 526.3, "binding_energy_from_the_valence_band_top_by_site_eV": {"O1": 526.28, "O2": 526.3}, "counted_from": "the valence band's top"}, "ground_state": {"method": "r²SCAN", "program": "dft", "energy_above_hull_meV_per_atom": 0, "magnetic_order": "none"}, "notes_on_the_results": {"notes": ["The same calculation in plain r²SCAN gives a mean of 527.69 eV. Part of that difference is the core's own, and alike in all of the element's crystals."]}, "run_times": {"this_property": ["HSE06 single point (12 atoms, 32 k-points): 11 s on 16 vCPUs (AMD EPYC).", "r²SCAN DFPT permittivity and Born charges with their ground state (12 atoms, 75 k-points, further k-points of its own for the field's response): 9 s on 16 vCPUs (AMD EPYC).", "pydefect, image-charge correction: 2 s on 4 vCPUs (AMD EPYC).", "HSE06 ΔSCF core-level binding energy from a ground state and a spin-polarised core-hole run, 2 runs (48 atoms, 8 k-points): 15 to 21 min each on 16 vCPUs (AMD EPYC).", "r²SCAN single point (12 atoms, 32 k-points): 5 s on 4 vCPUs (AMD EPYC).", "r²SCAN ΔSCF core-level binding energy from a ground state and a spin-polarised core-hole run, 2 runs (48 atoms, 8 k-points): 40 to 50 s each on 16 vCPUs (AMD EPYC).", "Together these used 9.9 vCPU-hours."]}}